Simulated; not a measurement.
{"formula": "Mo2N", "space_group": "Pbcn", "property": "surface energy and work function", "of": {"face": "(1 0 0)", "terminations": ["2 Mo, with N at 1.22 Å beneath it as cut", "N, with 2 Mo at 1.22 Å beneath it as cut"]}, "method": {"name": "r²SCAN on a slab", "program": "dft", "known_error": "In our r²SCAN tests, work functions were 0.2 eV too low on average and up to 0.7 (37 faces of 16 crystals), and five elements' mean surface energies within 21% of measurement; compounds' are untested."}, "notes": ["The surface stress is rough: in our test on one face of a metal, it went from 0.8 to 1.9 N/m with the mesh and the thickness.", "The cut breaks 40.0 Mo–Mo (2.86 to 3.11 Å) and 20.0 Mo–N (2.05 to 2.13 Å) bonds per nm², for the two new faces together.", "The slab's two sides differ, so its energy and stress are their means, and any pair of numbers is in the order of the terminations.", "The slab is bare and stoichiometric. A learned potential (PET-OMat) chose its cut and starting positions, from which r²SCAN relaxed it, with its middle held. A reconstruction may have been missed, and no other thickness was tried."], "caution": "The crystal's structure or ground state is in some doubt; see the notes after the results.", "structure": {"cell": {"a": 4.871, "b": 5.965, "c": 5.027}, "sites": [["Mo", "8d", 0.2459, 0.1358, 0.0951], ["N", "4c", 0, 0.3819, 0.25]], "relaxed_in": "r²SCAN", "starting_structure": "a calculated one from the Alexandria database", "slab": {"atoms": 36, "thickness_A": 14.6, "surface_cell": {"a": 5.03, "b": 5.96, "gamma": 90.0}}}, "values": {"mean_surface_energy_J_per_m2": 2.47, "work_function_eV": [4.99, 5.41], "mean_tensile_surface_stress_averaged_over_directions_N_per_m": 1.4, "outer_atoms_move_out_from_slab_middle_A": [{"Mo": -0.14}, {"N": -0.23}]}, "measured": ["Measured on Mo2N (phase not stated): work function 5.33 eV."], "ground_state": {"method": "r²SCAN", "program": "dft", "energy_above_hull_meV_per_atom": 45, "magnetic_order": "none"}, "notes_on_the_results": {"notes": ["Another cut of this face gives 2.31 J/m².", "The remaining notes are on the crystal's structure and ground state.", "Another structure of this formula, one built by analogy with a form of Tc₂N, in space group P6_3/mmc, lies 26 meV per atom below the crystal."]}, "run_times": {"this_property": ["The learned potential PET-OMat, first guess at the structure, which DFT may not use (12 atoms): 12 s on 4 vCPUs (AMD EPYC).", "The learned potential PET-OMat, screening and relaxations of candidate slabs, 4 runs (at most 112 atoms): from 44 s (1 face) to 4.4 min (14 faces) on 16 vCPUs (AMD EPYC), summing to 7.0 min.", "r²SCAN relaxation in a fixed cell, 4 runs (cell with vacuum): from 27 s (24 atoms, 64 k-points, 6 steps) to 59 s (36 atoms, 56 k-points, 6 steps) on 16 vCPUs (AMD EPYC), summing to 3.2 min.", "r²SCAN single point, 7 runs: from 13 s (12 atoms, 1,540 k-points) to 62 s (36 atoms, 110 k-points, cell with vacuum) on 16 vCPUs, summing to 4.5 min.", "Together these used 3.9 vCPU-hours.", "These runs were for 4 cuts of its faces together."]}}